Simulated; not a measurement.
{"formula": "MgGa4O7", "space_group": "C2/c", "property": "self-trapping of a carrier as a small polaron", "of": {"carrier": "electron"}, "method": {"name": "r²SCAN supercell at one k-point, searched from several distortions in PBEsol, with the carrier's self-interaction avoided by taking its energy from an orbital of the distorted, neutral cell and its forces from a run with a twentieth of it", "program": "VASP 6.6.1, with our DFT code for the permittivities", "known_error": "In 34 cases in oxides and halides, of which only three were free holes, it agreed with measurement on whether a carrier traps itself."}, "notes": ["A starting distortion around a single atom was calculated for Ga, and for no other element.", "Only a few of the crystal's bonds and sites were distorted, so a trap elsewhere isn't ruled out.", "The remaining notes are on the crystal's structure and ground state.", "The gap in r²SCAN is typically 20 to 30% too narrow, by our tests."], "structure": {"cell": {"a": 12.581, "b": 8.856, "c": 5.471, "beta": 104.97}, "sites": [["Mg", "4e", 0, 0.2194, 0.25], ["Ga", "8f", 0.1212, 0.4359, 0.7133], ["Ga", "8f", 0.1465, 0.0836, 0.8319], ["O", "4e", 0, 0.4541, 0.25], ["O", "8f", 0.1014, 0.2414, 0.6141], ["O", "8f", 0.1053, 0.0849, 0.1302], ["O", "8f", 0.1994, 0.4364, 0.0553]], "relaxed_in": "r²SCAN", "starting_structure": "a guess, made by putting other elements into another crystal's structure, and relaxing or resizing it with learned potentials"}, "values": {"trapping_energy_eV": 0.0}, "ground_state": {"method": "r²SCAN", "program": "our DFT code", "energy_above_hull_meV_per_atom": 41, "magnetic_order": "none"}, "notes_on_the_results": {"notes": ["The supercell has 96 atoms, and its images lie 10.4 Å apart. In that cell, at one mean-value k-point, away from Γ, VASP relaxed three starting distortions with PBEsol, in which none bound the electron, and then the likeliest of them with r²SCAN. In r²SCAN, at that k-point, the undistorted cell's lowest empty orbital is 53% on O and 44% on Ga, counting only what lies within spheres about the atoms, which would miss much of it if it is s-like.", "No self-trapped electron was found. From the likeliest starting structure it spread too far to count as localised in both functionals, even when the forces that it exerts on the atoms were artificially increased. So the trapping energy is given as 0. A large polaron, wider than the cell, isn't ruled out."]}, "run_times": {"this_property": ["Our DFT code, r²SCAN single point (24 atoms, 36 k-points): 10 s on 4 vCPUs (Intel Xeon).", "Our DFT code, r²SCAN DFPT Γ-point phonons, permittivity and Born charges with their ground state (24 atoms, 36 k-points, further k-points of its own for the field's response): 65 s on 16 vCPUs (AMD EPYC).", "pydefect, finite-size charge corrections: 5 s on 4 vCPUs (AMD EPYC)."]}}